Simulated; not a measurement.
{"formula": "Mg", "space_group": "P6_3/mmc", "property": "the optical frequencies, with the atoms that move in each", "method": {"name": "lattice dynamics at Γ, starting from the crystal as relaxed in vdW-DF2", "program": "VASP 6.6.1", "run_in": "vdW-DF2", "as_run": ["VASP calculated the vibrations at Γ from displacements in vdW-DF2, for the relaxed crystal."], "in_general": "The harmonic frequencies at the zone centre of the primitive cell are calculated in the ground state's own method and magnetic order, for a metal or an insulator. They leave out the longitudinal shift, anharmonicity and the rest of the zone, so they can't show that a crystal is stable. Against 15 or more crystals' measurements, r²SCAN's and HSE06's highest frequency was typically 2 or 3% off, more if soft. Our DFT code gives the force constants, or VASP the forces on displaced atoms, from which our own scripts take them. The scripts impose the crystal's symmetry and the acoustic sum rule, and find the modes."}, "notes": ["VASP calculated the vibrations at Γ from displacements in vdW-DF2, for the relaxed crystal."], "structure": {"cell": {"a": 3.193, "c": 5.24}, "sites": [["Mg", "2c", "1/3", "2/3", 0.25]], "relaxed_in": "vdW-DF2", "starting_structure": "a measured one from the Crystallography Open Database"}, "values": {"lowest_optical_vibration_at_Γ_in_cm⁻¹": 118, "highest_vibration_at_Γ_without_the_longitudinal_shift_in_cm⁻¹": 232}, "notes_on_the_results": {"notes": ["Optical vibrations at Γ in cm⁻¹: 118 (×2), 232.", "The root mean square of all the frequencies at Γ, with the three acoustic ones as zero, is 117 cm⁻¹."]}, "run_times": {"this_calculation": ["VASP, vdW-DF2 forces in one displaced cell for Γ phonons, 2 runs (2 atoms, 5,733 k-points): 72 s to 1.9 min each on 16 vCPUs."]}}